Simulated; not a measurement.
{"formula": "SrAg2Ge2", "space_group": "I4/mmm", "property": "phonon-limited electrical resistivity", "method": {"name": "Harmonic phonons and their coupling to the electrons by linear response in r²SCAN, without spin–orbit coupling, and then the Boltzmann equation, whose result our own script scales to the converged plasma energy", "program": "dft", "known_error": "In our tests it gave 0.35 to 1.6 times the measured resistivities of 37 compounds, and typically 0.85 times."}, "notes": ["The mesh of phonons stands for a supercell 13 Å wide. The electrons' smearing of 0.4 eV, with which the phonons were calculated, can hide a weak charge-density wave. For the sums over the Fermi surface, the phonons and their coupling were interpolated onto a much denser mesh.", "The resistivity that is given without an axis is the inverse of the conductivity's mean over directions, the mean free path is a mean too, and the plasma energy a root mean square.", "In our tests on 20 superconductors, λ in r²SCAN was typically 1.5 times the value inferred from experiment."], "caution": "Some of these results are doubtful; see the notes after them.", "structure": {"cell": {"a": 4.469, "c": 10.766}, "sites": [["Sr", "2a", 0, 0, 0], ["Ag", "4d", 0, 0.5, 0.25], ["Ge", "4e", 0, 0, 0.3861]], "relaxed_in": "r²SCAN", "starting_structure": "a measured one from the Crystallography Open Database"}, "values": {"resistivity_300K_microohm_cm": 13, "resistivity_by_axis_300K_microohm_cm": {"a": 17, "c": 9.4}, "resistivity_rise_300K_percent_per_K": 0.35, "resistivity_77K_microohm_cm": 2.4, "resistivity_of_8nm_wire_along_best_of_three_axes_300K_microohm_cm": 22, "current_weighted_mean_free_path_300K_nm": 12, "drude_lifetime_300K_fs": 13, "electronic_thermal_conductivity_by_wiedemann_franz_300K_W_per_m_K": 56, "plasma_energy_eV": 5.3, "plasma_energy_by_axis_eV": {"a": 4.8, "c": 6.2}, "root_mean_square_fermi_speed_1e6_m_per_s": 0.89, "states_of_both_spins_at_fermi_level_per_eV_per_atom": 0.3, "electron_phonon_coupling_lambda": 0.34, "transport_electron_phonon_coupling": 0.33, "phonon_energy_below_which_half_of_the_transport_coupling_lies_meV": 13, "phonon_energy_below_which_half_of_the_resistivity_at_77K_lies_meV": 10}, "ground_state": {"method": "r²SCAN", "program": "dft", "energy_above_hull_meV_per_atom": 0, "magnetic_order": "none"}, "notes_on_the_results": {"notes": ["In μΩ cm, the resistivity is 1207 times the transport coupling, λ_tr, over the square of the plasma energy in eV, times 0.97 for how fully 300 K excites the phonons, and times 0.99 for the rest: the current favours the states that scatter least, and the bands change within kT of the Fermi level. The rise with temperature and the value at 77 K are by Ziman's formula, which at 77 K lay 10 to 80% above the full Boltzmann equation in our tests.", "The wire is a square one along c, the best of three directions at right angles, whose walls scatter every electron diffusely. Wires in other directions may differ: in our two tests on cubic metals, they gave up to 7% more in NiAl, and about twice as much in ReO₃.", "The mean free path isn't scaled to the converged plasma energy, and its convergence with the mesh for the Fermi surface wasn't checked. With an eighth of the points on the mesh for the Fermi surface, the resistivity comes out within 1%, and the wire's differs by 6%. The full mesh's density of states is within 3% of the converged one. The phonons' own mesh wasn't refined. At q = (0.5, 0, 0.5) in the reciprocal axes of the cell that is given, where a distortion would double the primitive cell, the phonons are merely interpolated, so an instability there could be missed."]}, "run_times": {"this_property": ["r²SCAN single point, 2 runs (5 atoms): 8 s (75 k-points) and 13 s (864 k-points) on 4 vCPUs (AMD EPYC).", "r²SCAN relaxation (5 atoms, 400 k-points, 2 steps): 8 s on 4 vCPUs (AMD EPYC).", "r²SCAN DFPT electron–phonon coupling with its ground state, Boltzmann resistivity and Eliashberg equations (5 atoms, 432 k-points, 16-point q-mesh, 8,192-point fine k- and q-mesh): 23 min on 60 vCPUs (AMD EPYC).", "Together these used 23 vCPU-hours."]}}